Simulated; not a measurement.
{"formula": "Zr4TiIn3", "space_group": "I4/mmm", "property": "orbital make-up of the electronic states", "method": {"name": "r²SCAN, with Löwdin's projections of the states", "program": "our DFT code", "known_error": "In our tests on 61 crystals, our DFT code and VASP agreed within 0.05 eV on a centre and 1 point on a share nine times in ten, but another choice of orbitals often changes a share by 10 to 60% of itself, and typically moves a centre by 0.1 eV, or by 0.3 for an early metal's d and 0.7 for a metal's p."}, "notes": ["Our DFT code projects the states on free atoms' orbitals, made orthogonal by Löwdin's method, and our own script averages over energy, so counts and shares are approximate.", "A shell's centre is the mean energy of the middle 80% of its filled states, over all its element's atoms, and its marks are the means around their 10% and 90% points. Its count includes its share of the bonds, so a formally empty shell has one too.", "Energies are from the Fermi level, and states are counted down to −17 eV. A shell may have gaps between its marks, so its centre is a mean and needn't be a level. Weight in a distant band can pull a mark far out, and the centre too.", "Densities of states are of both spins, and are converged to about 5%, except beside narrow peaks and in dips. Those at the Fermi level are averaged over about 0.1 eV, so beside a steep edge they take in its tail.", "The rest of the states lies in shells that aren't named, such as most elements' outer s, or in no orbital, as between the atoms. Most metals' empty p shells aren't projected on, so their neighbours' counts and shares take in part of that weight.", "These states are calculated without spin–orbit coupling, which would split In 5p.", "The remaining notes are on the crystal's structure and ground state.", "r²SCAN can give a metal moments that are too large, or that the real one lacks, and can choose the wrong order."], "structure": {"cell": {"a": 4.389, "c": 17.957}, "sites": [["Zr", "8g", 0, 0.5, 0.1221], ["Ti", "2a", 0, 0, 0], ["In", "2b", 0, 0, 0.5], ["In", "4e", 0, 0, 0.2502]], "relaxed_in": "r²SCAN", "starting_structure": "a calculated one from the Alexandria database"}, "values": {"filled_shells": {"Zr 4d": {"electrons_per_atom": 3.1, "centre_eV": -1.47, "lower_mark_eV": -4.1, "upper_mark_eV": -0.3}, "Ti 3d": {"electrons_per_atom": 2.8, "centre_eV": -1.15, "lower_mark_eV": -2.7, "upper_mark_eV": -0.3}, "In 5s": {"electrons_per_atom": 1.1, "centre_eV": -6.1, "lower_mark_eV": -8.0, "upper_mark_eV": -3.2}, "In 5p": {"electrons_per_atom": 2.4, "centre_eV": -2.51, "lower_mark_eV": -5.7, "upper_mark_eV": -0.7}}, "states_at_the_fermi_level_per_eV_per_atom": 0.81, "mean_states_per_eV_per_atom_in_ranges_from_the_fermi_level": {"−1.5 to 0 eV": 0.93, "−0.3 to 0 eV": 0.73, "0 to 0.3 eV": 0.74, "0 to 1.5 eV": 0.71}, "shares_at_the_fermi_level_percent": {"Zr 4d": 65, "Ti 3d": 16, "In 5p": 11, "In 5s": 1, "the rest": 7}, "states_at_the_fermi_level_per_eV_per_atom_of_its_element": {"Zr 4d": 1.06, "Ti 3d": 1.02, "In 5s": 0.016, "In 5p": 0.24}}, "ground_state": {"method": "r²SCAN", "program": "our DFT code", "energy_above_hull_meV_per_atom": 17, "magnetic_order": "antiferromagnetic"}, "notes_on_the_results": {"notes": ["Within 1.5 eV of the Fermi level the density of states, per eV and atom and averaged over about 0.1 eV, is highest (1.22) at −1.10 eV. It stays above half of that from −2.38 to +0.23 eV, which reaches beyond those 1.5 eV. Within 1.5 eV of the Fermi level it is lowest (0.51) at +0.35 eV."]}, "run_times": {"this_property": ["Our DFT code, r²SCAN single point with density of states (16 atoms, 256 k-points, 2,048-point k-mesh for the density of states, spin-polarised): 3.5 min on 16 vCPUs (AMD EPYC)."]}}